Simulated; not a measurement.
{"formula": "CaBi2", "space_group": "Cmcm", "property": "sound speeds, the Debye temperature, and rough estimates of the thermal conductivity", "method": {"name": "Christoffel's equation for sound, starting from the crystal as relaxed in LAK", "program": "VASP 6.6.1", "in_general": "The elastic constants, from strained cells in the ground state's own method, give the speeds and the Debye temperature. Cahill's model gives the conductivity of a glass, and Slack's formula a rough one for the crystal, with no scattering calculated and the anharmonicity guessed from Poisson's ratio. In our test on 51 measured crystals, with r²SCAN's elastic constants, Slack's was typically off by a factor of 2.6, either way. The ground state's own program gives the stresses. Our own scripts fit the elastic constants to them, and apply the published formulas."}, "values": {"longitudinal_sound_speed_of_a_polycrystal_in_km/s": null, "shear_sound_speed_of_a_polycrystal_in_km/s": null, "Debye_mean_of_the_sound_speeds_in_km/s": null, "highest_sound_speed_in_any_direction_in_km/s": null, "lowest_sound_speed_in_any_direction_in_km/s": null, "acoustic_impedance_of_a_polycrystal_in_MRayl": null, "Debye_temperature_from_the_elastic_constants_in_K": null, "least_lattice_thermal_conductivity_at_300_K_by_Cahill's_model_in_W/(m_K)": null, "lattice_thermal_conductivity_at_300_K_by_Slack's_formula_in_W/(m_K)": null}, "structure": {"cell": {"a": 4.838, "b": 17.708, "c": 4.658}, "sites": [["Ca", "4c", 0, 0.0999, 0.25], ["Bi", "4c", 0, 0.4371, 0.25], ["Bi", "4c", 0, 0.7407, 0.25]], "relaxed_in": "LAK", "starting_structure": "a measured one from the Crystallography Open Database"}, "notes_on_the_results": {"notes": ["Sound, from the elastic constants by VASP's LAK: not settled. Two cells with opposite strains lie on average 4.54 meV per atom lower than they would if their stress were linear in the strain, so the stresses give no reliable elastic constants. That happens where a strain of that size tips the atoms towards another arrangement."]}, "run_times": {"this_calculation": ["The learned potential PET-OMat, finite-difference Hessian to precondition DFT's relaxation, 7 runs (6 atoms): 7 to 10 s each on 4 vCPUs (Intel Xeon), summing to 59 s.", "VASP, LAK relaxation in a fixed cell for the elastic constants, 7 runs (6 atoms, 2,940 k-points): from 10 min (2 steps) to 2.8 h (13 steps) on 32 vCPUs, summing to 8.8 h.", "VASP, LAK single point for the elastic constants (6 atoms, 2,940 k-points): 17 min on 16 vCPUs (Intel Xeon).", "Together these used 287 vCPU-hours."]}}